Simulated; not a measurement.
{"formula": "LaMg5Sb4", "space_group": "P-3m1", "property": "optical response and colour of a metal", "method": {"name": "r²SCAN+rVV10", "program": "dft", "known_error": "In our tests on 21 metals, its reflectance near 633 nm missed the measured one by 4 percentage points in the median, but by 19 to 28 in copper, TiN and AuAl₂, and in an earlier test by 38 in VN."}, "notes": ["The spectrum is that of independent particles, without local fields or spin–orbit coupling. The free electrons' damping isn't calculated, but taken as 0.1 eV. The transitions between bands are smeared by 0.1 eV, and their lifetimes, which would smooth peaks and dips, are left out.", "A reflectance is a flat surface's at normal incidence, and the colour is that of its mirror reflection in daylight. They and ε are means over polarisations. The film is free-standing and has that mean ε, and the sunlight is AM1.5G. The sphere is far smaller than the wavelength, and a value for a range is a mean over photon energy.", "r²SCAN+rVV10 misplaces the f levels of La, so the transitions from or to them are unreliable.", "The lowest plasmon is taken as the first energy at which ε₁ rises through zero with an ε₂ under 2, or under 5 if that zero is sharp. The strongest peak of energy loss can lie far higher."], "values": {"unscreened_plasma_energy_of_free_electrons_eV": 2.57, "least_unscreened_plasma_energy_over_polarisations_eV": 0.78, "polarisation_of_plasmon_and_onset": "across c", "lowest_plasmon_eV": 0.91, "interband_onset_eV": 0.47, "width_of_clear_window_above_plasmon_eV": 0.12, "reflectance_percent": {"450 nm": 42, "550 nm": 38, "633 nm": 33, "650 nm": 32}, "permittivity_at_633_nm": {"ε1": 13, "ε2": 3.5}, "interband_ε2": {"0.5 eV": 5.1, "0.75 eV": 4.9, "1 eV": 2.2, "1.25 eV": 3.0, "1.5 eV": 1.6, "2 eV": 3.5, "3 eV": 13, "5 eV": 8.8}, "colour_CIELAB": {"L*": 68, "a*": -2, "b*": -5, "C*": 6}, "sunlight_absorbed_by_an_opaque_piece_percent": 65, "daylight_through_a_10_nm_film_percent": 42, "width_of_hyperbolic_range_eV": 0.27, "absorption_of_a_small_sphere_in_water_um2_per_um3": {"400 to 700 nm": 5.7, "700 to 1350 nm": 2.8}, "mean_interband_ε2_from_800_to_2500_nm": 3.7}, "structure": {"cell": {"a": 4.624, "c": 14.812}, "sites": [["La", "1a", 0, 0, 0], ["Mg", "1b", 0, 0, 0.5], ["Mg", "2d", "1/3", "2/3", 0.1936], ["Mg", "2d", "1/3", "2/3", 0.6713], ["Sb", "2d", "1/3", "2/3", 0.3897], ["Sb", "2d", "1/3", "2/3", 0.8687]], "relaxed_in": "r²SCAN+rVV10", "starting_structure": "a guess, made by putting other elements into another crystal's structure, and relaxing or resizing it with learned potentials"}, "ground_state": {"method": "r²SCAN+rVV10", "program": "dft", "energy_above_hull_meV_per_atom": 2, "magnetic_order": "none"}, "notes_on_the_results": {"notes": ["The free electrons' plasma energy is 2.57 eV (3.1 across c and 0.8 along c). The plasmon is given for light polarised across c, where the crystal conducts best. With the transitions between bands, the lowest plasmon lies at 0.91 eV, where that polarisation's ε₁ rises through zero and ε₂, with the free electrons' part, is 1.9. By axis, the lowest plasmons are: 0.91 eV across c and none under 8 eV (a zero at 0.14 eV is too damped) along c.", "Up to 8 eV, the mean ε₂ of the transitions between bands has local peaks of 10 at 0.6 eV, 3.2 at 1.2 eV and 24 at 3.8 eV. For light polarised across c, the ε₂ of the transitions between bands first reaches 1 at 0.47 eV. It stays under 1 from the plasmon up to 1.03 eV, which is a clear window of 0.12 eV.", "At 633 nm, depending on the polarisation, it reflects 31% across c and 36% along c, a contrast of 5 points.", "Between 0.5 and 5 eV, a small sphere of it in water absorbs with its most prominent peak at 0.83 eV, where its cross-section for each volume is 23 μm² per μm³ and ε is −3.1 + 2.6i for the polarisation that absorbs most. By 5 eV that cross-section has risen further, to 59. The sphere's plasmon needs ε₁ near −3.5 and a small ε₂.", "From 0.3 eV, the lowest energy that is looked at, to 0.57 eV the crystal is hyperbolic: ε₁ is negative for one polarisation and positive for another, and in both larger in size than ε₂. The loss matters least at 0.41 eV, where ε is −41 + 14i across c and 25 + 4.2i along c. Its upper end is set by the positive ε₁, and just beyond it ε is 21 + 23i along c."]}, "run_times": {"this_property": ["r²SCAN+rVV10 single point with independent-particle optics (10 atoms, 225 k-points, 87 empty bands, k·p interpolation between the k-points): 7.8 min on 4 vCPUs (AMD EPYC)."]}}